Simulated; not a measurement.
{"property": "formation energy and charge levels of a defect in a 2D semiconductor or insulator", "host": "monolayer HfSe₂ (1T)", "formula": "HfSe2", "defect": "an adatom of Al", "symbol": "Al_ad", "series": ["Adatoms on monolayer HfSe₂, with what is put in changing", "Monolayers with Al as an adatom, with the host changing"], "method": "Plane-wave PAW DFT in our DFT code, on a free-standing monolayer that repeats only in its plane, with no symmetry and no vibrations. r²SCAN+rVV10 made 85 rough relaxations in a cell of 36 sites at one k-point, from different sites, remade bonds, random moves and net spins, and from the lowest neutral shapes among 120 relaxations in the learned potential PET-MAD and in another. r²SCAN+rVV10 relaxed the lowest few at each charge in the main cell of 108 sites at Γ, and HSE06, which has no dispersion here, relaxed the lowest few of those, and each charge's shape at the next. r²SCAN+rVV10 also tried HSE06's lowest. rev-vdW-DF2 relaxed only r²SCAN+rVV10's lowest, or failing that HSE06's. Each of these three functionals has its own lattice, which is held. Forces were brought under 0.025 eV/Å. The charges from −2 to +2 were tried. The screened hybrid is a single point on HSE06's structure. It is r²SCAN with a share of exact exchange that follows the sheet's calculated screening, from 8% at short range to 100% at long range. Spin–orbit coupling is only in the values that name it, which are single points with any moment along the normal. Each listed charge's lowest state in the main cell was tested by our DFT code's search for lower electronic states. A charged cell is corrected to a lone defect by our own form of the dielectric-slab correction (after Komsa and others, Phys. Rev. X 4, 031044), with r²SCAN+rVV10's static polarisabilities and the far atoms' potentials. VASP 6.6.1 repeated r²SCAN+rVV10's structures as single points.", "lab_check_and_known_error": "This kind missed its lab check for levels, sites and ionisation energies, and passed it for the type of doping. The levels were measured by tunnelling in Mo and W dichalcogenides on substrates, while these sheets are free, and are themselves uncertain by 0.1 to 0.35 eV. With spin–orbit shifts added, HSE06's one-electron levels missed 21 measured depths by 0.30 eV on average (14% of the gap, against a mark of 10%), mostly by being shallower, and ordered 87% of clearly different pairs rightly. Its charge transition levels missed 12 by 0.29 eV (15%), the screened hybrid's by 0.27 (14%), and both ordered only 55% rightly. HSE06 had the measured type of doping in 24 of 26 cases, and the site, shape or spin in 10 of 14, some of them measured on thicker crystals, and two hosts' ionisation energies missed by 3% on average. Before doubtful measurements were set aside those were 25 of 29, 10 of 15 and, for three hosts, 6%. No formation energy was checked against a measurement. In r²SCAN+rVV10, and mostly in Mo and W dichalcogenides, a cell about twice as large moved formation energies and levels by 0.02 eV on average (under 1% of the mean energy or gap), though a shallow carrier's can move by 0.2. In that functional VASP repeated 49 formation energies to 0.02 eV on average (0.7% of their mean size), and 99 levels to under 0.01 eV (0.3% of the gap). In 59 cases from across this kind, a search with three times the starts found an HSE06 state that was over 0.1 eV lower (4% of a typical gap) at 10 of 195 charges, by up to 0.85 eV, though at none in a Mo or W dichalcogenide.", "definitions": "A defect counts as named while its guests stay near their sites and no other atom leaves its own by most of a bond. Other defects of the same atoms, such as swaps, weren't searched in full. Charge transition levels are thermodynamic, between the lowest shapes and spins found at each charge, and include the weakly screened energy of charging a sheet in vacuum. Of the band gaps, only the screened hybrid's and G₀W₀'s have that energy too, so a level just beyond another method's edge (a negative depth) can be inside a free sheet's gap. The screened hybrid's depths can be a few tenths of an eV too large, as its gap is mostly wider than G₀W₀'s and lacks spin–orbit coupling. A substrate or a dielectric would narrow the gap, and make donors and acceptors shallower. A carrier spreads over the cell if its mean weight on the outer half of the atoms is over 60% of that on all. A charge that is only such a carrier isn't counted, and a method that doesn't hold a charge has no value for its levels. A defect that is positive at mid-gap acts as a donor, and one that is negative as an acceptor, while a neutral one may still be a deep trap. There two charges are given where a level lies within 0.1 eV, and a neutral defect's spread carrier counts as given up. The screening length is 2π times the in-plane polarisability. One-electron levels are Kohn–Sham eigenvalues above that method's valence band, aligned by the far atoms with no charge correction. They're among the ten bands on either side of the last filled one, less those that spread over the cell. Without spin or spin–orbit coupling each holds two electrons. HSE06's solid reservoirs have r²SCAN+rVV10's cells, which are scaled to its own minimum unless they hold layers, chains or molecules. In a limit that is rich in one of the host's elements, the monolayer sets the other's, and no further compound is considered. A method in which the monolayer is unstable against its elements has no such limits. Heights count from the bent sheet, and nearest atoms are in Å from the defect's middle, with z along the normal. Moments are Hirshfeld's. A small v is a vacancy.", "notes": ["At the charge -1, r²SCAN+rVV10 didn't hold a further electron at the defect.", "At the charge -2, r²SCAN+rVV10 didn't hold a further electron at the defect.", "In HSE06 the charge +2 is stable over less than 0.15 eV, which is within the method's error."], "host_values": {"lattice_constants_Å": {"HSE06": [3.771], "r²SCAN+rVV10": [3.755], "rev-vdW-DF2": [3.75]}, "bonds_in_HSE06_Å": {"Hf–Se": [2.68]}, "band_gap_eV": {"HSE06": 1.36, "screened hybrid": 2.06, "r²SCAN+rVV10": 0.95, "rev-vdW-DF2": 0.57, "r²SCAN+rVV10 with spin–orbit coupling": 0.78, "G₀W₀ from r²SCAN, on HSE06's structure": 2.03}, "valence_band_from_the_vacuum_eV": {"HSE06": -6.14, "screened hybrid": -6.49, "r²SCAN+rVV10": -5.9, "rev-vdW-DF2": -5.69, "r²SCAN+rVV10 with spin–orbit coupling": -5.71}, "static_screening_length_in_r²SCAN+rVV10_Å": 133.8, "formation_energy_eV_per_formula_unit": {"HSE06": -4.65, "r²SCAN+rVV10": -4.4, "rev-vdW-DF2": -3.82}}, "formation_energy_when_neutral_eV": {"caution": "Some of these results are doubtful; see the notes after them.", "from fcc Al": {"HSE06": 1.39, "r²SCAN+rVV10": 1.43, "rev-vdW-DF2": 0.91, "r²SCAN+rVV10 in VASP": 1.44}, "notes_on_the_results": {"caution": ["A carrier spreads over the cell, so this value depends on the cell's size. In r²SCAN+rVV10 it moves by +0.07 eV from Γ to the zone's boundary."]}}, "energy_released_as_the_free_neutral_atom_joins_the_sheet_eV": {"HSE06": 2.04, "r²SCAN+rVV10": 2.31, "rev-vdW-DF2": 2.44}, "charge_with_the_Fermi_level_at_mid_gap": {"HSE06": "+1", "screened hybrid": "+1", "r²SCAN+rVV10": "+1", "rev-vdW-DF2": "+1"}, "charges_stable_within_the_gap": {"HSE06": [2, 1, 0], "screened hybrid": [2, 1, 0]}, "charge_transition_levels": [{"transition": "(+2/+1)", "from_the_vacuum_eV": {"HSE06": -6.06, "screened hybrid": -5.94, "r²SCAN+rVV10": -5.92, "rev-vdW-DF2": -6.18, "r²SCAN+rVV10 with spin–orbit coupling": -5.91, "r²SCAN+rVV10 in VASP": -5.92}, "above_the_valence_band_eV": {"HSE06": 0.08, "screened hybrid": 0.55, "r²SCAN+rVV10": -0.02, "rev-vdW-DF2": -0.49, "r²SCAN+rVV10 with spin–orbit coupling": -0.2}, "below_the_conduction_band_eV": {"HSE06": 1.28, "screened hybrid": 1.5, "r²SCAN+rVV10": 0.98, "rev-vdW-DF2": 1.06, "r²SCAN+rVV10 with spin–orbit coupling": 0.98}}, {"transition": "(+1/0)", "caution": "Some of these results are doubtful; see the notes after them.", "from_the_vacuum_eV": {"HSE06": -5.02, "screened hybrid": -5.02, "r²SCAN+rVV10": -5.15, "rev-vdW-DF2": -5.32, "r²SCAN+rVV10 with spin–orbit coupling": -5.14, "r²SCAN+rVV10 in VASP": -5.15}, "above_the_valence_band_eV": {"HSE06": 1.12, "screened hybrid": 1.47, "r²SCAN+rVV10": 0.75, "rev-vdW-DF2": 0.37, "r²SCAN+rVV10 with spin–orbit coupling": 0.58}, "below_the_conduction_band_eV": {"HSE06": 0.24, "screened hybrid": 0.58, "r²SCAN+rVV10": 0.21, "rev-vdW-DF2": 0.2, "r²SCAN+rVV10 with spin–orbit coupling": 0.21}, "notes_on_the_results": {"caution": ["A carrier spreads over the cell, so this is a shallow, band-like level whose depth is mostly set by the cell's size, above all in the screened hybrid. In r²SCAN+rVV10 it moves by +0.06 eV from Γ to the zone's boundary."]}}], "agreement_of_the_methods": "HSE06, r²SCAN+rVV10 and rev-vdW-DF2 agree on the sign of the formation energy from the elements, and span 0.52 eV, or 36% of the largest. HSE06, screened hybrid, r²SCAN+rVV10 and rev-vdW-DF2 agree on its charge at mid-gap. From the vacuum, the 4 functionals' (+2/+1) levels span 0.26 eV, or 19% of HSE06's gap. From the vacuum, the 4 functionals' (+1/0) levels span 0.30 eV, or 22% of HSE06's gap.", "states": [{"charge": 2, "method": "HSE06", "net_spin_μB": 1, "structure": "One Al lies 1.26 Å beyond the sheet's outer plane of atoms, in line with a site of Hf along the normal, with 3 Se at 2.47 Å and 1 Hf at 3.16 Å. The sheet bends by 0.2 Å across the cell.", "largest_moments_μB": ["Al 0.62", "Se 0.07", "Se 0.07", "Se 0.07"], "Bader_charges_e": ["Al +1.55"], "one_electron_levels_in_the_gap_eV": {"HSE06": [], "r²SCAN+rVV10 with spin–orbit coupling": []}, "charge_correction_eV": 1.89, "nearest_atoms": ["Al 0.00 0.00 2.67", "Se 1.82 -1.05 1.38", "Se 0.00 2.11 1.39", "Se -1.83 -1.05 1.39", "Hf -0.01 0.00 -0.48"], "next_states_found": [{"higher_by_eV": {"HSE06": 0.01}, "net_spin_μB": 1, "structure": "One Al lies 1.18 Å beyond the sheet's outer plane of atoms, in line with a site of Se on the sheet's far side along the normal, with 3 Se at 2.44 Å."}]}, {"charge": 1, "method": "HSE06", "net_spin_μB": 0, "structure": "One Al lies 1.76 Å beyond the sheet's outer plane of atoms, in line with a site of Se on the sheet's far side along the normal, with 3 Se at 2.78 Å.", "Bader_charges_e": ["Al +0.89"], "one_electron_levels_in_the_gap_eV": {"HSE06": [], "r²SCAN+rVV10 with spin–orbit coupling": []}, "charge_correction_eV": 0.5, "nearest_atoms": ["Al 0.00 0.00 3.29", "Se 1.87 1.08 1.53", "Se -0.01 -2.16 1.53", "Se -1.88 1.08 1.53", "Hf 1.90 -1.10 -0.08", "Hf -0.01 2.21 -0.08", "Hf -1.92 -1.10 -0.08"], "next_states_found": [{"higher_by_eV": {"HSE06": 0.03}, "net_spin_μB": 0, "structure": "One Al lies 1.84 Å beyond the sheet's outer plane of atoms, in line with a site of Hf along the normal, with 3 Se at 2.82 Å and 1 Hf at 3.59 Å."}, {"higher_by_eV": {"HSE06": 0.72}, "net_spin_μB": 2, "structure": "One Al lies 1.23 Å beyond the sheet's outer plane of atoms, in line with a site of Hf along the normal, with 3 Se at 2.46 Å and 1 Hf at 3.09 Å. The sheet bends by 0.1 Å across the cell."}]}, {"charge": 0, "method": "HSE06", "net_spin_μB": 1, "structure": "One Al lies 1.72 Å beyond the sheet's outer plane of atoms, in line with a site of Se on the sheet's far side along the normal, with 3 Se at 2.75 (×2) and 2.76 Å.", "Bader_charges_e": ["Al +0.90"], "electrons_spread_over_the_cell": 1, "one_electron_levels_in_the_gap_eV": {"HSE06": [], "r²SCAN+rVV10 with spin–orbit coupling": []}, "nearest_atoms": ["Al 0.00 0.00 3.25", "Se 1.86 1.08 1.55", "Se -0.01 -2.17 1.55", "Se -1.88 1.08 1.54", "Hf 1.90 -1.11 -0.07", "Hf -0.01 2.20 -0.07", "Hf -1.91 -1.10 -0.07"], "next_states_found": [{"higher_by_eV": {"HSE06": 0.02}, "net_spin_μB": 1, "structure": "One Al lies 1.80 Å beyond the sheet's outer plane of atoms, in line with a site of Hf along the normal, with 3 Se at 2.77 and 2.80 (×2) Å and 1 Hf at 3.54 Å."}]}], "lowest_neutral_shapes_of_the_search": [{"method": "r²SCAN+rVV10, roughly, in the small cell", "above_the_lowest_eV": 0.0, "net_spin_μB": 1, "structure": "One Al lies 1.67 Å beyond the sheet's outer plane of atoms, in line with a site of Se on the sheet's far side along the normal, with 3 Se at 2.71 (×2) and 2.73 Å."}, {"method": "r²SCAN+rVV10, roughly, in the small cell", "above_the_lowest_eV": 0.02, "net_spin_μB": 1, "structure": "One Al lies 1.77 Å beyond the sheet's outer plane of atoms, in line with a site of Hf along the normal, with 3 Se at 2.75 (×2) and 2.79 Å and 1 Hf at 3.48 Å."}], "run_times": ["r²SCAN+rVV10 single point in our DFT code (36 atoms): 17 s on 4 vCPUs (AMD EPYC).", "r²SCAN+rVV10 rough relaxations of the search, up to eight in turn, in our DFT code, 15 runs (37 atoms): 32 to 3,451 s each on 4 vCPUs (AMD EPYC, Intel Xeon).", "relaxations with a learned potential, and not DFT (37 atoms): 8 s on one shared H100.", "relaxations with the learned potential PET-MAD, and not DFT (37 atoms): 46 s on 16 vCPUs (Intel Xeon).", "r²SCAN+rVV10 single point in our DFT code, 5 runs (108 to 109 atoms): 53 to 296 s each on 16 vCPUs (AMD EPYC, Intel Xeon).", "r²SCAN+rVV10 relaxation in our DFT code, 11 runs (109 atoms): 62 to 621 s each on 16 vCPUs (AMD EPYC, Intel Xeon).", "HSE06 single point in our DFT code (108 atoms): 14 s on one H200.", "HSE06 relaxation in our DFT code, 2 runs (109 atoms): 481 to 510 s each on 16 vCPUs (AMD EPYC).", "HSE06 relaxation in our DFT code, 4 runs (109 atoms): 13 to 20 s each on one H200.", "HSE06 relaxation in our DFT code, 2 runs (109 atoms): 22 to 39 s each on one H100.", "HSE06 search for a lower electronic state in our DFT code, 2 runs (109 atoms): 42 to 43 s each on one H100.", "r²SCAN+rVV10 search for a lower electronic state in our DFT code, 6 runs (109 atoms): 453 to 1,520 s each on 16 vCPUs (AMD EPYC 9755, Intel Xeon).", "screened hybrid single point in our DFT code (108 atoms): 35 s on one H200.", "screened hybrid single point with a search for a lower electronic state in our DFT code (109 atoms): 127 s on one H100.", "rev-vdW-DF2 single point in our DFT code (108 atoms): 38 s on 16 vCPUs (AMD EPYC).", "rev-vdW-DF2 relaxation with a search for a lower electronic state in our DFT code, 3 runs (109 atoms): 117 to 652 s each on 16 vCPUs (Intel Xeon).", "r²SCAN+rVV10 spin–orbit single point in our DFT code (108 atoms): 21 s on one H100.", "r²SCAN+rVV10 spin–orbit single point with a search for a lower electronic state in our DFT code, 2 runs (109 atoms): 52 to 53 s each on one H100.", "HSE06 search for a lower electronic state in our DFT code, 2 runs (109 atoms): 53 to 78 s each on one H200.", "HSE06 search for a lower electronic state in our DFT code, in which at least one calculation stopped for want of memory, 2 runs (109 atoms): 2,109 to 2,479 s each on 16 vCPUs (AMD EPYC).", "HSE06 search for a lower electronic state in our DFT code, 2 runs (109 atoms): 1,280 to 1,752 s each on 60 vCPUs (AMD EPYC, Intel Xeon).", "screened hybrid single point with a search for a lower electronic state in our DFT code, 2 runs (109 atoms): 55 to 218 s each on one H200.", "r²SCAN+rVV10 spin–orbit single point with a search for a lower electronic state in our DFT code (109 atoms): 23 s on one H200."]}